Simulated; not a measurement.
{"formula": "K7Au3O2", "space_group": "I4/mmm", "property": "effective masses", "method": {"name": "r²SCAN without spin–orbit coupling or phonons, as the bare bands' conductivity masses, averaged over each edge's carriers at 300 K", "program": "The DFT code and BoltzTraP2 26.3.1"}, "notes": ["A carrier's mass is the harmonic mean over directions.", "The distance to the next band is the least at one k-point, among the states within 0.1 eV of the edge.", "Spin–orbit coupling on its heavy atoms can change the masses markedly.", "Values are capped at 50 mₑ. A heavier mass is only rough, and the interpolation's noise can make it far too light.", "Coordinates of k are in the reciprocal axes of the conventional cell.", "The remaining notes are on the crystal's structure and ground state.", "In an intermetallic compound, boride, carbide or silicide of a transition metal, the gap in r²SCAN can be too wide as well as too narrow."], "caution": "Some of these results are doubtful; see the notes after them.", "structure": {"cell": {"a": 5.206, "c": 26.948}, "sites": [["K", "2a", 0, 0, 0], ["K", "4e", 0, 0, 0.1922], ["K", "8g", 0, 0.5, 0.0957], ["Au", "2b", 0, 0, 0.5], ["Au", "4e", 0, 0, 0.317], ["O", "4e", 0, 0, 0.0978]], "relaxed_in": "r²SCAN", "starting_structure": "a calculated one from the Alexandria database"}, "values": {"electron_mass_mₑ": 0.59, "electron_masses_by_direction_mₑ": {"in the ab plane": 0.4, "along c": 7.5}, "electron_density_of_states_mass_mₑ": 1.9, "effective_density_of_conduction_states_at_300_K_per_cm3": 6.6e+19, "conduction_bottom_at": "zone-boundary point k = (0.5, 0, 0.5)", "distance_to_the_next_conduction_band_eV": 0.25, "hole_mass_mₑ": 2.3, "hole_masses_by_direction_mₑ": {"in the ab plane": 1.5, "along c": "over 50"}, "hole_density_of_states_mass_mₑ": 8.0, "effective_density_of_valence_states_at_300_K_per_cm3": 5.7e+20, "valence_top_at": "zone-boundary point k = (0, 0, 1)", "distance_to_the_next_valence_band_eV": 0.0}, "ground_state": {"method": "r²SCAN", "program": "dft", "energy_above_hull_meV_per_atom": 20, "magnetic_order": "none"}, "notes_on_the_results": {"notes": ["Holes, whose edge lies at the zone-boundary point k = (0, 0, 1): 1.51 mₑ in the ab plane and 420 along c, with a harmonic mean of 2.27. Their density-of-states mass, with all bands and valleys, is 7.98 mₑ. Two bands meet at the edge, to within 5 meV.", "The gap of these bands, 0.82 eV, is well under HSE06's with spin–orbit coupling, 1.51, so their edges may be other states than the real ones, or have other shapes."], "on_the_method": {"known_error": "These bands' gap is far from HSE06's, which our tests don't cover, and a light band's mass can then be off by a factor of two or more."}}, "run_times": {"this_property": ["r²SCAN single point with band energies, 2 runs (12 atoms, 72 k-points): 18 s (bands at 1 k-point) and 29 s (bands at 22 k-points) on 4 vCPUs (Intel Xeon).", "r²SCAN single point with band energies, 5 runs (12 atoms, 72 k-points): from 9 s (bands at 254 k-points) to 29 s (bands at 320 k-points) on 16 vCPUs, summing to 1.9 min.", "BoltzTraP2, band interpolation and Boltzmann transport (12 atoms, 8 bands, 602 irreducible k-points): 12 s on 4 vCPUs (AMD EPYC).", "Together these used 34 vCPU-minutes."]}}